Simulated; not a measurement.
{"formula": "Li2MnF4", "space_group": "P4_322", "property": "band gap", "method": {"name": "HSE06, without phonons or spin–orbit coupling", "program": "dft"}, "notes": ["Excitations within a partly filled d shell can absorb light far below this gap.", "Coordinates of k are in the reciprocal axes of the conventional cell.", "The remaining notes are on the crystal's structure and ground state.", "r²SCAN+U can choose the wrong magnetic order, or give one to a crystal that really has none."], "caution": "The crystal's structure or ground state is in some doubt; see the notes after the results.", "structure": {"cell": {"a": 6.008, "c": 8.422}, "sites": [["Li", "4a", 0, 0.2113, 0], ["Li", "4c", 0.2508, 0.2508, 0.625], ["Mn", "4b", 0.5, 0.2223, 0], ["F", "8d", 0.0026, 0.2402, 0.7636], ["F", "8d", 0.247, 0.4771, -0.0006]], "relaxed_in": "r²SCAN+U (U = 1.7 eV on Mn)", "starting_structure": "a calculated one from the Alexandria database"}, "values": {"band_gap_eV": 5.38, "gap_type": "direct", "valence_top_at": "Γ", "conduction_bottom_at": "Γ", "least_direct_gap_eV": 5.38, "sizes_of_the_largest_moments_within_atomic_spheres_μB": {"Mn": 4.22}}, "ground_state": {"method": "r²SCAN+U", "program": "dft", "energy_above_hull_meV_per_atom": 34, "band_gap_eV": 4.15, "magnetic_order": "ferromagnetic", "kind_of_order_is_decided_in_this_method": false}, "notes_on_the_results": {"notes": ["Both edges belong to the majority spin.", "The valence bands are as high at a point near k = (0, 0, 0.25), to within 0.01 eV.", "The remaining notes are on the crystal's structure and ground state.", "The magnetic order is undecided, since the lowest states are too close to rank with confidence.", "The gap depends on the order: in r²SCAN+U and on the same k-points, another state, with opposed spins and no net moment, has a gap that is 0.34 eV wider."], "on_the_method": {"known_error": "We have no test on such salts of divalent manganese, and in our tests on ten ionic halides without moments, to which it gave 4 to 6 eV, HSE06 was 1.1 to 2.6 eV narrower than the measured band gap."}}, "run_times": {"this_property": ["HSE06 single point with band energies (28 atoms, 3×3×3 k-mesh, bands at 6 k-points, spin-polarised): 2.0 min on 16 vCPUs (Intel Xeon)."]}}